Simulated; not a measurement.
{"formula": "NdPt2", "space_group": "Fd-3m", "property": "relaxed structure and ground state", "method": {"name": "LDA", "program": "our DFT code", "in_general": "The crystal is relaxed with density functional theory in our DFT code, a plane-wave PAW code, using LDA, the local density approximation, with spin. DFT starts from a learned potential's guess (PET-MAD or PET-OMat) where that lies near the starting structure, and from the starting structure too where the guess goes far. A few collinear magnetic orders are tried wherever a moment survives, and the relaxation keeps the starting symmetry unless such an order lowers it. All this is at 0 K, for perfectly ordered crystals, without zero-point energy, spin–orbit coupling, a Hubbard U or long-range dispersion forces.", "caveats": ["Holding 4f in the core can leave false steps in formation energy against La and Lu, which keep it in the valence. We haven't measured them in LDA. A frozen 4f shell overstates the lanthanides' contraction. In our r²SCAN tests against measured cells, insulators' volumes were typically 2% too large with Pr or Nd and 1 to 2% too small with Dy to Tm, against 0.5% too large with Y, La or Lu.", "Its PAW files were made for PBE, and in tests two programs' LDA formation energies typically differed by 0.01 eV per atom, and by 0.02 in oxides.", "Our PAW files hold the 4f electrons of Nd in the core, as those of a trivalent ion, so its 4f moments and levels are left out unless a method treats that shell by name."]}, "notes": ["Nd is calculated as trivalent, with its 4f electrons held in the core, so their moment and levels are left out. Its PAW file is pslibrary's, regenerated by Quantum ESPRESSO 7.5's atomic code with an added f projector that was set by agreement with VASP.", "Holding 4f in the core can leave false steps in formation energy against La and Lu, which keep it in the valence. We haven't measured them in LDA. A frozen 4f shell overstates the lanthanides' contraction. In our r²SCAN tests against measured cells, insulators' volumes were typically 2% too large with Pr or Nd and 1 to 2% too small with Dy to Tm, against 0.5% too large with Y, La or Lu."], "values": {"volume_Å3_per_atom": 18.59, "density_g_per_cm3": 15.91, "formation_energy_eV_per_atom": -1.061, "band_gap_eV": 0.0, "magnetic_order_without_4f_moments": "none"}, "structure": {"origin_choice": 2, "cell": {"a": 7.642}, "sites": [["Nd", "8a", 0.125, 0.125, 0.125], ["Pt", "16d", 0.5, 0.5, 0.5]], "relaxed_in": "LDA", "starting_structure": "a measured one from the Crystallography Open Database", "before_relaxation": {"space_group": "Fd-3m", "origin_choice": 2, "cell": {"a": 7.694}, "sites": [["Nd", "8a", 0.125, 0.125, 0.125], ["Pt", "16d", 0.5, 0.5, 0.5]]}}, "measured": ["Measured at an unlisted temperature: a = 7.694 Å (Compton and Matthias, Acta Crystallographica 12, 651, 1959; COD 2310887). The relaxed volume is 2.0% smaller."], "notes_on_the_results": {"notes": ["Relaxed NdPt₂: space group Fd-3m, 6 atoms in the primitive cell, 18.59 Å³ per atom, 15.91 g/cm³", "Neighbours: Nd has 12 Pt at 3.17 Å and 4 Nd at 3.31 Å. Pt has 6 Pt at 2.70 Å and 6 Nd at 3.17 Å [icosahedron].", "Formation energy: −1.061 eV per atom, from double hcp Nd (space group P6_3/mmc) and fcc Pt (space group Fm-3m).", "Magnetism: no moments. No lower state came from starting with parallel spins. Nd's 4f moment is left out, since its 4f electrons are held in the core.", "Band gap (LDA): none, so it is a metal. The density of states at the Fermi level, averaged over about 0.1 eV, is 0.30 per eV per atom."]}, "run_times": {"this_calculation": ["The learned potential PET-OMat, first guess at the structure, which DFT may not use (6 atoms): 8 s on 4 vCPUs (Intel Xeon).", "Our DFT code, LDA single point, 5 runs (6 atoms): from 2 s (7×7×7 k-mesh, light settings) to 5 s (7×7×7 k-mesh, spin-polarised, light settings) on 4 vCPUs (AMD EPYC), summing to 18 s.", "Our DFT code, LDA relaxation (6 atoms, 7×7×7 k-mesh, 4 steps): 12 s on 4 vCPUs (AMD EPYC).", "Our DFT code, LDA single point with band energies (6 atoms, 432 k-points, bands at 72 k-points): 5 s on 4 vCPUs (AMD EPYC).", "Together these used 2.9 vCPU-minutes."]}}